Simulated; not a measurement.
{"formula": "La8Sb3Te4Se", "space_group": "R-3m", "property": "Bader charges", "method": {"name": "r²SCAN+rVV10, with Bader's analysis of the density", "program": "our DFT code", "known_error": "In our tests on over 100 crystals, our DFT code's and VASP's mean charges of an element differed by 0.01 e in the median, and by about 0.3 e at most, in perchlorates, where our DFT code's match a calculation with all the electrons."}, "notes": ["A Bader charge is not an oxidation state: in a salt it's usually smaller, and in an alloy it also counts how the atoms share the space.", "Our own script averages the atoms' charges, and gives any maximum of the density on a bond between two like atoms of a non-metal or metalloid to those atoms.", "Electrons between the atoms, as in an electride, count as an atom's unless the density has a maximum there.", "The values leave out spin–orbit coupling."], "values": {"mean_charges_e": {"La": 1.54, "Sb": -1.73, "Te": -1.41, "Se": -1.52}, "mean_basin_volumes_Å3": {"La": 24.6, "Sb": 43.4, "Te": 43.3, "Se": 35.6}}, "structure": {"cell": {"a": 9.095, "c": 22.423}, "sites": [["La", "6c", 0, 0, 0.2475], ["La", "18h", 0.1636, 0.8364, 0.5791], ["Sb", "9d", 0.5, 0, 0.5], ["Te", "3a", 0, 0, 0], ["Te", "9e", 0.5, 0, 0], ["Se", "3b", 0, 0, 0.5]], "relaxed_in": "r²SCAN+rVV10", "starting_structure": "a calculated one from the Alexandria database"}, "ground_state": {"method": "r²SCAN+rVV10", "program": "our DFT code", "energy_above_hull_meV_per_atom": 10, "magnetic_order": "none"}, "run_times": {"this_property": ["Our DFT code, r²SCAN+rVV10 single point with Bader charges (16 atoms, 432 k-points): 41 s on 16 vCPUs (AMD EPYC)."]}}